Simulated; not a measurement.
{"series": "Permittivity and gap: perovskite ATiO₃ with 2 Gd for A and 1 A vacancy in 8 formula units, in the lowest arrangement found, stress-free", "what_changes": "A", "about": "These values are gathered from the members' own records, and the series may have further members that aren't given here. A pair of members is compared in the methods that have both. The methods disagree on it if two put it in opposite orders, each by more than any stated margin, and it's otherwise too close to tell if one is within that margin. Signs are counted likewise. A percentage is null where the mean size is within the margin. Agreement between methods doesn't show that they're right.", "quantities": [{"quantity": "1000 over the mean static permittivity", "methods_and_checks": [{"for": ["Ba"], "about": "DFT in VASP at 0 K, in small ordered cells, from structures that the learned potential PET-MAD proposed. Each functional has its own relaxations. A ferroelectric cell's permittivity is that of one frozen domain. So a dopant or strain that makes it more polar can lower it here, and yet raise it at room temperature, by bringing the Curie point nearer. No such permittivity has a check against measurements. Of the checks against measurements that bear on such cells, r²SCAN+rVV10 passed 2 and missed 3, as the members' records say. It missed the check of changes with doping and alloying. A doped cell is one arrangement in one shape of cell, either of which can decide the sign of a change."}, {"for": ["Ca"], "about": "DFT in VASP at 0 K, in small ordered cells, from structures that the learned potential PET-MAD proposed. Each functional has its own relaxations. A ferroelectric cell's permittivity is that of one frozen domain. So a dopant or strain that makes it more polar can lower it here, and yet raise it at room temperature, by bringing the Curie point nearer. No such permittivity has a check against measurements. Of the checks against measurements that bear on such cells, r²SCAN+rVV10 passed 2 and missed 3, as the members' records say. It missed the check of changes with doping and alloying. A doped cell is one arrangement in one shape of cell, either of which can decide the sign of a change. Undoped CaTiO₃'s permittivity in r²SCAN+rVV10 is about 290 to 590 along its axes, against a measured 170 at room temperature (quoted by Železný and others)."}, {"for": ["Sr"], "about": "DFT in VASP at 0 K, in small ordered cells, from structures that the learned potential PET-MAD proposed. Each functional has its own relaxations. A ferroelectric cell's permittivity is that of one frozen domain. So a dopant or strain that makes it more polar can lower it here, and yet raise it at room temperature, by bringing the Curie point nearer. No such permittivity has a check against measurements. Of the checks against measurements that bear on such cells, r²SCAN+rVV10 passed 2 and missed 3, as the members' records say. It missed the check of changes with doping and alloying. A doped cell is one arrangement in one shape of cell, either of which can decide the sign of a change. Undoped SrTiO₃ is slightly ferroelectric here in r²SCAN+rVV10 and PBEsol, but not in the LDA, so a change that undoes this can raise its permittivity. The real crystal isn't polar even when cold, because of its ions' quantum motion, which is left out here."}], "members": [{"member": "Ba", "note": "By formal charges, its ions' shifts give a polarisation in µC/cm² of 48.8 in r²SCAN+rVV10, 51 in PBEsol and 42.5 in the LDA. Its own record lists a doubt.", "r²SCAN+rVV10": 21.9, "PBEsol": 22.2, "LDA": 20.2}, {"member": "Ca", "note": "As the cell repeats, its added Gd atoms form endless rows of sites under 4 Å apart. By formal charges, its ions' shifts give a polarisation in µC/cm² of 18.3 in r²SCAN+rVV10, 19.9 in PBEsol and 16.5 in the LDA. Its own record lists a doubt.", "r²SCAN+rVV10": 11.1, "PBEsol": 10.8, "LDA": 12.3}, {"member": "Sr", "note": "By formal charges, its ions' shifts give a polarisation in µC/cm² of 37.1 in r²SCAN+rVV10, 39.9 in PBEsol and 35.2 in the LDA. Its own record lists a doubt.", "r²SCAN+rVV10": 14.8, "PBEsol": 14.9, "LDA": 15.6}], "agreement": {"margin": 0.4, "all methods": {"on_each_member's_sign": {"agree": 3, "disagree": 0}, "on_each_pair's_order": {"agree": 3, "disagree": 0}}, "PBEsol against r²SCAN+rVV10": {"on_each_member's_sign": {"agree": 3, "disagree": 0}, "on_each_pair's_order": {"agree": 3, "disagree": 0}, "mean_difference": 0.0333, "mean_absolute_difference_as_percent_of_the_mean_size": 1.5, "mean_absolute_difference_in_changes_between_members_as_percent_of_their_mean_size": 5.6}, "LDA against r²SCAN+rVV10": {"on_each_member's_sign": {"agree": 3, "disagree": 0}, "on_each_pair's_order": {"agree": 3, "disagree": 0}, "mean_difference": 0.1, "mean_absolute_difference_as_percent_of_the_mean_size": 7.7, "mean_absolute_difference_in_changes_between_members_as_percent_of_their_mean_size": 26.9}}}, {"quantity": "the permittivity between fields of ±1 MV/cm along the most polarisable axis", "methods_and_checks": ["DFT in VASP at 0 K, in small ordered cells, from structures that the learned potential PET-MAD proposed. Each functional has its own relaxations. Of the checks against measurements that bear on such cells, r²SCAN+rVV10 passed none and missed 1, as the members' records say. A doped cell is one arrangement in one shape of cell, either of which can decide the sign of a change."], "members": [{"member": "Ba", "note": "Its own record lists a doubt.", "r²SCAN+rVV10": 58.9, "PBEsol": 57.8, "LDA": 62.9}, {"member": "Ca", "note": "As the cell repeats, its added Gd atoms form endless rows of sites under 4 Å apart. Its own record lists a doubt.", "r²SCAN+rVV10": 97.4, "PBEsol": 104.0, "LDA": 81.9}, {"member": "Sr", "note": "Its own record lists a doubt.", "r²SCAN+rVV10": 86.7, "PBEsol": 85.4, "LDA": 81.1}], "agreement": {"margin": 2.5, "all methods": {"on_each_member's_sign": {"agree": 3, "disagree": 0}, "on_each_pair's_order": {"agree": 2, "disagree": 0, "too_close_to_tell": 1}}, "PBEsol against r²SCAN+rVV10": {"on_each_member's_sign": {"agree": 3, "disagree": 0}, "on_each_pair's_order": {"agree": 3, "disagree": 0}, "mean_difference": 1.4, "mean_absolute_difference_as_percent_of_the_mean_size": 3.7, "mean_absolute_difference_in_changes_between_members_as_percent_of_their_mean_size": 20.5}, "LDA against r²SCAN+rVV10": {"on_each_member's_sign": {"agree": 3, "disagree": 0}, "on_each_pair's_order": {"agree": 2, "disagree": 0, "too_close_to_tell": 1}, "mean_difference": -5.7, "mean_absolute_difference_as_percent_of_the_mean_size": 10.3, "mean_absolute_difference_in_changes_between_members_as_percent_of_their_mean_size": 50.6}}}, {"quantity": "the gap, in eV", "methods_and_checks": ["DFT in VASP at 0 K, in small ordered cells, from structures that the learned potential PET-MAD proposed. Each functional has its own relaxations, but for the hybrids and any G₀W₀, which are on the r²SCAN+rVV10 structures. Of the checks against measurements that bear on such cells, HSE06 passed 1 and missed none, as the members' records say. A doped cell is one arrangement in one shape of cell, either of which can decide the sign of a change."], "members": [{"member": "Ba", "note": "Its own record lists a doubt.", "r²SCAN+rVV10": 2.33, "PBEsol": 1.94, "LDA": 1.9, "HSE06": 3.49, "dielectric-dependent hybrid": 3.56}, {"member": "Ca", "note": "As the cell repeats, its added Gd atoms form endless rows of sites under 4 Å apart. Its own record lists a doubt.", "r²SCAN+rVV10": 2.93, "PBEsol": 2.54, "LDA": 2.51, "HSE06": 4.09, "dielectric-dependent hybrid": 4.03}, {"member": "Sr", "note": "Its own record lists a doubt.", "r²SCAN+rVV10": 2.31, "PBEsol": 1.92, "LDA": 1.89, "HSE06": 3.46, "dielectric-dependent hybrid": 3.48}], "agreement": {"margin": 0.02, "all methods": {"on_each_member's_sign": {"agree": 3, "disagree": 0}, "on_each_pair's_order": {"agree": 2, "disagree": 0, "too_close_to_tell": 1}}, "PBEsol against r²SCAN+rVV10": {"on_each_member's_sign": {"agree": 3, "disagree": 0}, "on_each_pair's_order": {"agree": 2, "disagree": 0, "too_close_to_tell": 1}, "mean_difference": -0.39, "mean_absolute_difference_as_percent_of_the_mean_size": 15.5, "mean_absolute_difference_in_changes_between_members_as_percent_of_their_mean_size": 0.0}, "LDA against r²SCAN+rVV10": {"on_each_member's_sign": {"agree": 3, "disagree": 0}, "on_each_pair's_order": {"agree": 2, "disagree": 0, "too_close_to_tell": 1}, "mean_difference": -0.423, "mean_absolute_difference_as_percent_of_the_mean_size": 16.8, "mean_absolute_difference_in_changes_between_members_as_percent_of_their_mean_size": 1.6}, "HSE06 against r²SCAN+rVV10": {"on_each_member's_sign": {"agree": 3, "disagree": 0}, "on_each_pair's_order": {"agree": 2, "disagree": 0, "too_close_to_tell": 1}, "mean_difference": 1.16, "mean_absolute_difference_as_percent_of_the_mean_size": 45.8, "mean_absolute_difference_in_changes_between_members_as_percent_of_their_mean_size": 1.6}, "dielectric-dependent hybrid against r²SCAN+rVV10": {"on_each_member's_sign": {"agree": 3, "disagree": 0}, "on_each_pair's_order": {"agree": 2, "disagree": 0, "too_close_to_tell": 1}, "mean_difference": 1.17, "mean_absolute_difference_as_percent_of_the_mean_size": 46.2, "mean_absolute_difference_in_changes_between_members_as_percent_of_their_mean_size": 21.0}}}]}